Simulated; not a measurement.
{"formula": "Rb4CdSi2O7", "space_group": "P-1", "property": "refractive index and optical absorption", "method": {"name": "r²SCAN by independent particles, moved to HSE06's gap, without excitons, local fields, phonons or spin–orbit coupling", "program": "dft", "known_error": "In our tests on 54 crystals with direct gaps over 1.2 eV, it missed the refractive index measured below the gap by 3% on average, while Abbe numbers were about a quarter too high, and absorption near the edge was often only half the measured."}, "notes": ["The onsets share the error of HSE06's gap. In our tests on 31 oxides and halides of Zn, Cd, Ga, In, Ge, Sn or Sb, HSE06's gap was nearly always narrower than the measured one, by 0.55 eV on average.", "The remaining notes are on the crystal's structure and ground state.", "The gap in r²SCAN is typically 20 to 30% too narrow, by our tests."], "values": {"refractive_index_at_long_wavelengths": 1.6, "electronic_permittivity": 2.57, "refractive_index_at_589_nm": 1.62, "refractive_index_at_589_nm_by_polarisation": {"at 19° from c": 1.6, "at 12° from a": 1.61, "at 46° from b": 1.66}, "birefringence_at_long_wavelengths": 0.05, "birefringence_at_589_nm": 0.055, "abbe_number": 46, "onset_of_direct_absorption_at_1_per_μm_eV": 4.96, "onset_above_band_gap_eV": 1.07, "onset_of_direct_absorption_at_10_per_μm_eV": 5.83, "direct_absorption_at_589_nm_per_μm": 0, "efficiency_of_an_ideal_solar_cell_0.5_μm_thick_by_direct_absorption_percent": 0.0}, "structure": {"cell": {"a": 6.478, "b": 6.789, "c": 7.095, "alpha": 110.65, "beta": 102.29, "gamma": 104.03}, "sites": [["Rb", "2i", 0.1895, 0.4386, 0.7816], ["Rb", "2i", 0.401, 0.9514, 0.7048], ["Cd", "1a", 0, 0, 0], ["Si", "2i", 0.2909, 0.4321, 0.282], ["O", "1h", 0.5, 0.5, 0.5], ["O", "2i", 0.0567, 0.2842, 0.2981], ["O", "2i", 0.2821, 0.6564, 0.2587], ["O", "2i", 0.3362, 0.2515, 0.0809]], "relaxed_in": "r²SCAN", "starting_structure": "a calculated one from the Open Quantum Materials Database"}, "ground_state": {"method": "r²SCAN", "program": "dft", "energy_above_hull_meV_per_atom": 55, "magnetic_order": "none"}, "notes_on_the_results": {"notes": ["Every transition is moved up by 1.01 eV, which makes the least direct gap 4.03 eV, as in HSE06. The band gap in HSE06 is 3.89 eV, and without phonons nothing is absorbed between the two.", "The transition across r²SCAN's least direct gap, at Γ, is forbidden or nearly so: its Kane energy 2|p|²/m is under 0.01 eV. The first transition at that point whose mean Kane energy is 1 eV or more lies 1.54 eV higher.", "Direct absorption that is under 1 per μm, but can still matter in a thick piece, begins at the least direct gap of 4.03 eV.", "Some polarisation reaches 1 per μm at 4.56 eV, and each has done so by 5.27 eV. But they don't all reach it at once until 5.42 eV.", "Up to 11 eV, the mean ε₂, smoothed by 0.1 eV, has peaks of 1.1 at 6.3 eV, 1.2 at 7.0 eV, 1.3 at 7.7 eV and 2.4 at 9.4 eV."]}, "run_times": {"this_property": ["HSE06 single point with band energies (14 atoms, 48 k-points, bands at 5 k-points): 24 s on 16 vCPUs (Intel Xeon).", "r²SCAN single point with independent-particle optics (14 atoms, 80 k-points, 106 bands, k·p interpolation between the k-points): 83 s on 4 vCPUs (Intel Xeon).", "r²SCAN single point with independent-particle optics (14 atoms, 80 k-points, 1 k-point for the optics, 26 empty bands): 38 s on 4 vCPUs (Intel Xeon).", "Together these used 14 vCPU-minutes."]}}